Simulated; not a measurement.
{"formula": "BaRu2Ga2C", "space_group": "P4/mmm", "property": "plasma frequency and Fermi velocity", "method": {"name": "r²SCAN", "program": "The DFT code and BoltzTraP2 26.3.1", "known_error": "In our tests on 28 metals, its plasma frequencies missed the measured ones by 13% in the median and were mostly too high, most of all in the magnets Fe and FeSn, at 1.7 and 2.6 times the measured."}, "notes": ["BoltzTraP2 interpolated the bands from 450 irreducible k-points. The sums over the Fermi surface are at 300 K, without spin–orbit coupling. The plasma frequency is Drude's, unscreened. All electrons are taken to have one mean free path λ, which isn't calculated. Correlations that make electrons heavier are left out."], "structure": {"cell": {"a": 4.121, "c": 6.136}, "sites": [["Ba", "1a", 0, 0, 0], ["Ru", "2e", 0, 0.5, 0.5], ["Ga", "2h", 0.5, 0.5, 0.2468], ["C", "1b", 0, 0, 0.5]], "relaxed_in": "r²SCAN", "starting_structure": "a calculated one from the Alexandria database"}, "values": {"plasma_frequency_eV": 3.29, "rms_fermi_velocity_1e5_m_per_s": 5.3, "resistivity_times_mean_free_path_1e-16_ohm_m2": 25.3, "lowest_plasma_frequency_eV": 3.24, "highest_plasma_frequency_eV": 3.39, "resistivity_times_mean_free_path_along_best_axis_1e-16_ohm_m2": 24.9, "resistivity_times_mean_free_path_along_worst_axis_1e-16_ohm_m2": 26.2}, "ground_state": {"method": "r²SCAN", "program": "dft", "energy_above_hull_meV_per_atom": 29, "magnetic_order": "none"}, "notes_on_the_results": {"notes": ["The plasma frequency is 3.24 eV in the ab plane and 3.39 along c, with a root mean square of 3.29. On their own k-mesh, these sums have 0.26 states per eV and atom at the Fermi level.", "The resistivity times λ is 24.9 × 10⁻¹⁶ Ω m² in the ab plane and 26.2 along c, with a harmonic mean of 25.3."]}, "run_times": {"this_property": ["r²SCAN single point with band energies, 4 runs (6 atoms, 400 k-points): from 7 s (bands at 75 k-points) to 21 s (bands at 320 k-points) on 4 vCPUs, summing to 60 s.", "r²SCAN single point with band energies (6 atoms, 400 k-points, bands at 450 k-points): 5 s on 16 vCPUs (AMD EPYC).", "BoltzTraP2, band interpolation and Boltzmann transport, 3 runs (6 atoms, 2 bands): from 4 s (75 irreducible k-points) to 4 s (450 irreducible k-points) on 4 vCPUs (AMD EPYC), summing to 12 s.", "Together these used 6.1 vCPU-minutes."]}}